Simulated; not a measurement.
{"formula": "TlPd3O4", "space_group": "Fm-3m", "property": "Seebeck coefficient against doping and temperature", "of": {"carriers": "electrons"}, "method": {"name": "Boltzmann equation at a constant relaxation time, on HSE06's bands with spin–orbit coupling, as our own script fitted them to its levels and r²SCAN's", "program": "The DFT code and BoltzTraP2 26.3.1", "known_error": "In our only tests with gaps over 1 eV in r²SCAN, on three oxides and TiCoSb, whose gaps reach 2.2 eV, it fell short of all 14 measured coefficients, typically by a third."}, "notes": ["BoltzTraP2 interpolated the bands from 32 k-points that symmetry leaves distinct, and misses further points near the edges by about 2 meV.", "Each mass is that of one parabolic band with as many electrons and the same conductivity or Seebeck coefficient.", "While one sign of carrier conducts, the coefficient depends on how the relaxation time changes with energy, and not on its length. The second set of values has scattering in proportion to the density of states, which in doped crystals missed measurements by more, nearly always falling short, and sometimes had the wrong sign.", "The highest power factor is sought among the dopings of 10¹⁷ to 10²¹ per cm³ that give the coefficient the carriers' own sign, and leave the Fermi level within 0.5 eV of the gap.", "Doping only moves the Fermi level in the static crystal's bands, which is crude at 10²¹ per cm³. Phonon drag and polarons are left out, and whether the crystal can be so doped or so heated isn't calculated.", "The remaining notes are on the crystal's structure and ground state.", "In our tests on compounds of Rh, Ir, Pd, Pt or Au with oxygen or a halogen, the gap in r²SCAN was typically 30 to 50% narrower than HSE06's, which may itself be too wide.", "With spin–orbit coupling a gap in r²SCAN is usually too narrow, so it needn't be nearer the real one than the gap without."], "values": {"net_doping_per_cm3": [1e+18, 1e+19, 1e+20, 1e+21], "seebeck_coefficient_microvolt_per_K": {"300 K": [-426, -235, -86, -19], "600 K": [-523, -328, -150, -42], "900 K": [-581, -384, -197, -69]}, "seebeck_coefficient_with_scattering_by_density_of_states_microvolt_per_K": {"300 K": [-371, -183, -52, 9], "600 K": [-464, -269, -99, 12], "900 K": [-517, -320, -136, 4]}, "conductivity_over_relaxation_time_1e18_per_ohm_m_s": {"300 K": [0.044, 0.43, 3.9, 24], "600 K": [0.04, 0.4, 3.7, 23], "900 K": [0.036, 0.36, 3.4, 22]}, "fermi_level_above_the_conduction_band_bottom_eV": {"300 K": [-0.06, 0.0, 0.12, 0.44], "600 K": [-0.19, -0.06, 0.09, 0.43], "900 K": [-0.33, -0.15, 0.06, 0.4]}, "conductivity_mass_in_electron_masses": {"300 K": [0.64, 0.65, 0.72, 1.2], "600 K": [0.7, 0.71, 0.75, 1.2], "900 K": [0.78, 0.78, 0.82, 1.3]}, "seebeck_mass_in_electron_masses": {"300 K": [0.59, 0.6, 0.65, 0.64], "600 K": [0.63, 0.63, 0.66, 0.7], "900 K": [0.65, 0.66, 0.67, 0.79]}, "highest_power_factor_over_relaxation_time_1e10_W_per_m_K2_s": {"300 K": 3.1, "600 K": 8.4, "900 K": 14}, "doping_at_that_power_factor_per_cm3": {"300 K": 5e+19, "600 K": 1e+20, "900 K": 2e+20}, "seebeck_coefficient_at_that_power_factor_microvolt_per_K": {"300 K": -122, "600 K": -140, "900 K": -150}, "gap_of_these_bands_eV": 1.96}, "structure": {"cell": {"a": 9.621}, "sites": [["Tl", "4a", 0, 0, 0], ["Tl", "4b", 0.5, 0.5, 0.5], ["Pd", "24d", 0, 0.25, 0.25], ["O", "32f", 0.1418, 0.1418, 0.1418]], "relaxed_in": "r²SCAN", "starting_structure": "a calculated one from the Materials Project"}, "ground_state": {"method": "r²SCAN", "program": "dft", "energy_above_hull_meV_per_atom": 0, "magnetic_order": "none"}, "notes_on_the_results": {"notes": ["The bands are r²SCAN's, corrected by a fit to HSE06's own levels at 33 k-points. Near the edges the fit misses a point that is left out of it by about 7 meV, on average.", "The bands have a gap of 1.96 eV, against a gap of 1.20 eV in r²SCAN with spin–orbit coupling.", "Within 0.3 eV of their bottom, the conduction bands have minima at Γ (one valley)."]}, "run_times": {"this_property": ["r²SCAN+SOC single point with band energies, 2 runs (16 atoms, 4×4×4 k-mesh): 12 s (bands at 16 k-points) and 25 s (bands at 38 k-points) on 16 vCPUs (AMD EPYC).", "r²SCAN+SOC single point with band energies, 2 runs (16 atoms, 4×4×4 k-mesh): 12 s (bands at 2 k-points) and 20 s (bands at 3 k-points) on 4 vCPUs (AMD EPYC).", "Gaussian-process model of a hybrid's correction to the bands, 4 runs: 1 to 2 s each on 4 vCPUs (AMD EPYC), summing to 5 s.", "HSE06+SOC single point with band energies, 4 runs (16 atoms, 16 k-points, light settings): from 48 s (bands at 2 k-points) to 69 s (bands at 10 k-points) on 16 vCPUs (AMD EPYC), summing to 4.1 min.", "BoltzTraP2, band interpolation and Boltzmann transport (16 atoms, 16 bands, 32 irreducible k-points): 9 s on 4 vCPUs (AMD EPYC).", "BoltzTraP2, band interpolation and search for valleys (16 atoms, 16 bands, 32 irreducible k-points): 3 s on 4 vCPUs (AMD EPYC).", "Together these used 79 vCPU-minutes."]}}